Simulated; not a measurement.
{"property": "formation energy and charge levels of a defect in a 2D semiconductor or insulator", "host": "monolayer WSe₂ (2H)", "formula": "WSe2", "defect": "an interstitial of Se inside the layer", "symbol": "Se_i", "series": ["Interstitials in monolayer WSe₂, with what is put in changing", "Monolayers with Se as an interstitial, with the host changing", "Se_i in monolayer WSe₂, with the biaxial strain changing"], "method": "Plane-wave PAW DFT in our DFT code, on a free-standing monolayer that repeats only in its plane, with no symmetry and no vibrations. r²SCAN+rVV10 made 95 rough relaxations in a cell of 48 sites at one k-point, from different sites, remade bonds, random moves and net spins, and from the lowest neutral shapes among 120 relaxations in the learned potential PET-MAD and in another. r²SCAN+rVV10 relaxed the lowest few at each charge in the main cell of 108 sites at Γ, and HSE06, which has no dispersion here, relaxed the lowest few of those, and each charge's shape at the next. r²SCAN+rVV10 also tried HSE06's lowest. rev-vdW-DF2 relaxed only r²SCAN+rVV10's lowest, or failing that HSE06's. Each of these three functionals has its own lattice, which is held. Forces were brought under 0.025 eV/Å. The charges from −2 to +2 were tried. The screened hybrid is a single point on HSE06's structure. It is r²SCAN with a share of exact exchange that follows the sheet's calculated screening, from 6% at short range to 100% at long range. Spin–orbit coupling is only in the values that name it, which are single points with any moment along the normal. Each listed charge's lowest state in the main cell was tested by our DFT code's search for lower electronic states. A charged cell is corrected to a lone defect by our own form of the dielectric-slab correction (after Komsa and others, Phys. Rev. X 4, 031044), with r²SCAN+rVV10's static polarisabilities and the far atoms' potentials. The large cell has 243 sites.", "lab_check_and_known_error": "This kind missed its lab check for levels, sites and ionisation energies, and passed it for the type of doping. The levels were measured by tunnelling in Mo and W dichalcogenides on substrates, while these sheets are free, and are themselves uncertain by 0.1 to 0.35 eV. With spin–orbit shifts added, HSE06's one-electron levels missed 21 measured depths by 0.30 eV on average (14% of the gap, against a mark of 10%), mostly by being shallower, and ordered 87% of clearly different pairs rightly. Its charge transition levels missed 12 by 0.29 eV (15%), the screened hybrid's by 0.27 (14%), and both ordered only 55% rightly. HSE06 had the measured type of doping in 24 of 26 cases, and the site, shape or spin in 10 of 14, some of them measured on thicker crystals, and two hosts' ionisation energies missed by 3% on average. Before doubtful measurements were set aside those were 25 of 29, 10 of 15 and, for three hosts, 6%. No formation energy was checked against a measurement. In r²SCAN+rVV10, and mostly in Mo and W dichalcogenides, a cell about twice as large moved formation energies and levels by 0.02 eV on average (under 1% of the mean energy or gap), though a shallow carrier's can move by 0.2. In that functional VASP repeated 49 formation energies to 0.02 eV on average (0.7% of their mean size), and 99 levels to under 0.01 eV (0.3% of the gap). In 59 cases from across this kind, a search with three times the starts found an HSE06 state that was over 0.1 eV lower (4% of a typical gap) at 10 of 195 charges, by up to 0.85 eV, though at none in a Mo or W dichalcogenide.", "definitions": "A defect counts as named while its guests stay near their sites and no other atom leaves its own by most of a bond. Other defects of the same atoms, such as swaps, weren't searched in full. Charge transition levels are thermodynamic, between the lowest shapes and spins found at each charge, and include the weakly screened energy of charging a sheet in vacuum. Of the band gaps, only the screened hybrid's and G₀W₀'s have that energy too, so a level just beyond another method's edge (a negative depth) can be inside a free sheet's gap. The screened hybrid's depths can be a few tenths of an eV too large, as its gap is mostly wider than G₀W₀'s and lacks spin–orbit coupling. A substrate or a dielectric would narrow the gap, and make donors and acceptors shallower. A carrier spreads over the cell if its mean weight on the outer half of the atoms is over 60% of that on all. A charge that is only such a carrier isn't counted, and a method that doesn't hold a charge has no value for its levels. A defect that is positive at mid-gap acts as a donor, and one that is negative as an acceptor, while a neutral one may still be a deep trap. There two charges are given where a level lies within 0.1 eV, and a neutral defect's spread carrier counts as given up. The screening length is 2π times the in-plane polarisability. One-electron levels are Kohn–Sham eigenvalues above that method's valence band, aligned by the far atoms with no charge correction. They're among the ten bands on either side of the last filled one, less those that spread over the cell. Without spin or spin–orbit coupling each holds two electrons. HSE06's solid reservoirs have r²SCAN+rVV10's cells, which are scaled to its own minimum unless they hold layers, chains or molecules. In a limit that is rich in one of the host's elements, the monolayer sets the other's, and no further compound is considered. A method in which the monolayer is unstable against its elements has no such limits. Heights count from the bent sheet, and nearest atoms are in Å from the defect's middle, with z along the normal. Moments are Hirshfeld's. A small v is a vacancy.", "notes": ["In HSE06 and r²SCAN+rVV10 neutral Se_i is metastable, since the same atoms are lower as another defect, which is described at the end. No barrier between them was calculated, and no other neutral value is of that form.", "Se_i(0) has opposed moments in HSE06, which favours them, so it may be a broken-symmetry stand-in for the true spin state. Its largest moment is 0.6 μB there, and 0.5 in r²SCAN+rVV10.", "Se_i(-1) has opposed moments in HSE06, which favours them, so it may be a broken-symmetry stand-in for the true spin state. Its largest moment is 0.6 μB there, and 0.5 in r²SCAN+rVV10.", "In HSE06 the level to the charge -2 lies well inside the conduction band, and isn't listed."], "host_values": {"lattice_constants_Å": {"HSE06": [3.287], "r²SCAN+rVV10": [3.299], "rev-vdW-DF2": [3.304]}, "bonds_in_HSE06_Å": {"W–Se": [2.52]}, "band_gap_eV": {"HSE06": 2.08, "screened hybrid": 2.58, "r²SCAN+rVV10": 1.7, "rev-vdW-DF2": 1.6, "r²SCAN+rVV10 with spin–orbit coupling": 1.41, "G₀W₀ from r²SCAN, on HSE06's structure": 2.35}, "valence_band_from_the_vacuum_eV": {"HSE06": -5.47, "screened hybrid": -5.77, "r²SCAN+rVV10": -5.34, "rev-vdW-DF2": -5.31, "r²SCAN+rVV10 with spin–orbit coupling": -5.09}, "static_screening_length_in_r²SCAN+rVV10_Å": 44.1, "formation_energy_eV_per_formula_unit": {"HSE06": -1.94, "r²SCAN+rVV10": -1.62, "rev-vdW-DF2": -1.48}}, "formation_energy_when_neutral_eV": {"caution": "Some of these results are doubtful; see the notes after them.", "from solid Se (P3_121)": {"HSE06": 6.3, "r²SCAN+rVV10": 6.11, "rev-vdW-DF2": 5.81, "r²SCAN+rVV10 in the large cell": 6.0}, "W-rich": {"HSE06": 7.27, "r²SCAN+rVV10": 6.93, "rev-vdW-DF2": 6.55}, "Se-rich": {"HSE06": 6.3, "r²SCAN+rVV10": 6.11, "rev-vdW-DF2": 5.81}, "notes_on_the_results": {"caution": ["At the charge 0 the same atoms were 4.9 eV lower as another defect, in HSE06, which isn't counted."]}}, "energy_released_as_the_free_neutral_atom_joins_the_sheet_eV": {"HSE06": -3.93, "r²SCAN+rVV10": -3.41, "rev-vdW-DF2": -2.99, "r²SCAN+rVV10 in the large cell": -3.3}, "charge_with_the_Fermi_level_at_mid_gap": {"HSE06": "0", "screened hybrid": "0", "r²SCAN+rVV10": "0", "rev-vdW-DF2": "0"}, "charges_stable_within_the_gap": {"HSE06": [1, 0, -1], "screened hybrid": [2, 1, 0, -1]}, "charge_transition_levels": [{"transition": "(+2/+1)", "caution": "Some of these results are doubtful; see the notes after them.", "from_the_vacuum_eV": {"HSE06": -5.57, "screened hybrid": -5.61, "r²SCAN+rVV10": -5.65, "rev-vdW-DF2": -5.69, "r²SCAN+rVV10 with spin–orbit coupling": -5.6, "r²SCAN+rVV10 in the large cell": -5.69}, "above_the_valence_band_eV": {"HSE06": -0.1, "screened hybrid": 0.16, "r²SCAN+rVV10": -0.3, "rev-vdW-DF2": -0.38, "r²SCAN+rVV10 with spin–orbit coupling": -0.51, "r²SCAN+rVV10 in the large cell": -0.34}, "below_the_conduction_band_eV": {"HSE06": 2.17, "screened hybrid": 2.42, "r²SCAN+rVV10": 2.0, "rev-vdW-DF2": 1.98, "r²SCAN+rVV10 with spin–orbit coupling": 1.93, "r²SCAN+rVV10 in the large cell": 2.05}, "notes_on_the_results": {"caution": ["At the charge +2 the same atoms were 2.8 eV lower as another defect, in r²SCAN+rVV10's rough search, which isn't counted."]}}, {"transition": "(+1/0)", "caution": "Some of these results are doubtful; see the notes after them.", "from_the_vacuum_eV": {"HSE06": -4.78, "screened hybrid": -4.77, "r²SCAN+rVV10": -4.76, "rev-vdW-DF2": -4.84, "r²SCAN+rVV10 with spin–orbit coupling": -4.74, "r²SCAN+rVV10 in the large cell": -4.79}, "above_the_valence_band_eV": {"HSE06": 0.69, "screened hybrid": 1.0, "r²SCAN+rVV10": 0.58, "rev-vdW-DF2": 0.47, "r²SCAN+rVV10 with spin–orbit coupling": 0.35, "r²SCAN+rVV10 in the large cell": 0.56}, "below_the_conduction_band_eV": {"HSE06": 1.38, "screened hybrid": 1.58, "r²SCAN+rVV10": 1.12, "rev-vdW-DF2": 1.13, "r²SCAN+rVV10 with spin–orbit coupling": 1.06, "r²SCAN+rVV10 in the large cell": 1.15}, "notes_on_the_results": {"caution": ["At the charge 0 the same atoms were 4.9 eV lower as another defect, in HSE06, which isn't counted."]}}, {"transition": "(0/-1)", "caution": "Some of these results are doubtful; see the notes after them.", "from_the_vacuum_eV": {"HSE06": -3.63, "screened hybrid": -3.69, "r²SCAN+rVV10": -3.71, "rev-vdW-DF2": -3.76, "r²SCAN+rVV10 with spin–orbit coupling": -3.69, "r²SCAN+rVV10 in the large cell": -3.72}, "above_the_valence_band_eV": {"HSE06": 1.84, "screened hybrid": 2.08, "r²SCAN+rVV10": 1.63, "rev-vdW-DF2": 1.56, "r²SCAN+rVV10 with spin–orbit coupling": 1.4, "r²SCAN+rVV10 in the large cell": 1.62}, "below_the_conduction_band_eV": {"HSE06": 0.24, "screened hybrid": 0.5, "r²SCAN+rVV10": 0.07, "rev-vdW-DF2": 0.04, "r²SCAN+rVV10 with spin–orbit coupling": 0.01, "r²SCAN+rVV10 in the large cell": 0.08}, "notes_on_the_results": {"caution": ["At the charge 0 the same atoms were 4.9 eV lower as another defect, in HSE06, which isn't counted. At the charge -1 the same atoms were 2.1 eV lower as another defect, in r²SCAN+rVV10's rough search, which isn't counted."]}}], "agreement_of_the_methods": "HSE06, r²SCAN+rVV10 and rev-vdW-DF2 agree on the sign of the formation energy from the elements, and span 0.49 eV, or 8% of the largest. HSE06, screened hybrid, r²SCAN+rVV10 and rev-vdW-DF2 agree on its charge at mid-gap. From the vacuum, the 4 functionals' (+2/+1) levels span 0.12 eV, or 6% of HSE06's gap. From the vacuum, the 4 functionals' (+1/0) levels span 0.08 eV, or 4% of HSE06's gap. From the vacuum, the 4 functionals' (0/-1) levels span 0.13 eV, or 6% of HSE06's gap.", "states": [{"charge": 2, "method": "HSE06", "net_spin_μB": 0, "structure": "One W lies in the sheet's middle plane, in a hollow, with 7 Se at 2.51, 2.53 (×4) and 2.68 (×2) Å and 4 W at 2.54 (×2) and 3.75 (×2) Å. One Se lies 1.02 Å sideways from a site of W, with 2 Se at 2.42 Å and 3 W at 2.50 Å. From it, that site's other neighbours are 4 Se at 3.24 Å.", "Bader_charges_e": ["W +1.10", "Se -0.25"], "one_electron_levels_in_the_gap_eV": {"HSE06": ["1.04: empty, 60% on W, 40% on Se", "1.56: empty, 63% on W, 37% on Se", "1.73: empty, 57% on Se, 43% on W", "1.79 (×2): empty, 65% on W, 35% on Se"], "r²SCAN+rVV10 with spin–orbit coupling": ["0.50 (×2): empty", "0.93 (×2): empty", "1.07 (×2): empty", "1.15 (×2): empty", "1.18 (×2): empty", "1.40 (×2): empty"]}, "charge_correction_eV": 2.95, "nearest_atoms": ["W -1.09 0.63 0.00", "Se 1.09 -0.63 0.00", "Se 2.22 -1.28 -2.03", "Se 2.22 -1.28 2.03", "W 1.99 -2.96 0.00", "W 3.55 -0.25 0.00", "Se 0.21 2.01 1.67", "Se 0.21 2.01 -1.68", "Se -1.63 -1.19 1.67", "Se -1.63 -1.19 -1.67", "W -1.39 3.15 0.00", "W -3.42 -0.37 0.00", "Se -2.96 1.71 1.58", "Se -2.96 1.71 -1.58", "W -1.58 -3.09 0.00", "W 1.89 2.91 0.00", "Se 3.46 1.77 -1.62", "Se 3.47 1.77 1.62", "Se 0.20 -3.89 -1.62", "Se 0.20 -3.89 1.62"]}, {"charge": 1, "method": "HSE06", "net_spin_μB": 1, "structure": "One W lies in the sheet's middle plane, in a hollow, with 7 Se at 2.51, 2.53 (×4) and 2.69 (×2) Å and 4 W at 2.54 (×2) and 3.74 (×2) Å. One Se lies 1.02 Å sideways from a site of W, with 2 Se at 2.44 Å and 3 W at 2.50 Å. From it, that site's other neighbours are 4 Se at 3.25 Å.", "largest_moments_μB": ["W 0.32", "W 0.26"], "Bader_charges_e": ["W +1.10", "Se -0.25"], "one_electron_levels_in_the_gap_eV": {"HSE06": ["0.75: up, filled, 59% on W, 41% on Se", "1.37: up, empty, 63% on W, 37% on Se", "1.81 (×3): up, empty, 57% on W, 43% on Se", "1.33: down, empty, 60% on W, 40% on Se", "1.83 (×2): down, empty, 52% on W, 48% on Se", "1.87 (×2): down, empty, 63% on W, 37% on Se"], "r²SCAN+rVV10 with spin–orbit coupling": ["0.45: filled", "0.75: empty", "0.89: empty", "1.14 (×2): empty", "1.20 (×3): empty", "1.22: empty", "1.25: empty"]}, "charge_correction_eV": 0.75, "nearest_atoms": ["W -1.09 0.63 0.00", "Se 1.09 -0.63 0.00", "Se 2.23 -1.29 -2.05", "Se 2.23 -1.29 2.05", "W 3.55 -0.26 0.00", "W 1.99 -2.95 0.00", "Se 0.20 2.01 1.67", "Se 0.20 2.02 -1.67", "Se -1.64 -1.19 1.67", "Se -1.64 -1.19 -1.67", "W -1.40 3.15 0.00", "W -3.42 -0.37 0.00", "Se -2.97 1.71 1.58", "Se -2.97 1.71 -1.58", "W -1.58 -3.08 0.00", "W 1.88 2.91 0.00", "Se 3.46 1.76 -1.62", "Se 3.46 1.76 1.62", "Se 0.20 -3.88 -1.62", "Se 0.20 -3.88 1.62"]}, {"charge": 0, "method": "HSE06", "net_spin_μB": 0, "structure": "One W lies in the sheet's middle plane, in a hollow, with 7 Se at 2.50, 2.52 (×4) and 2.69 (×2) Å and 4 W at 2.54 (×2) and 3.76 (×2) Å. One Se lies 1.04 Å sideways from a site of W, with 2 Se at 2.45 Å and 3 W at 2.50 Å. From it, that site's other neighbours are 4 Se at 3.25 Å.", "largest_moments_μB": ["W 0.59", "W -0.59"], "Bader_charges_e": ["W +1.12", "Se -0.24"], "one_electron_levels_in_the_gap_eV": {"HSE06": ["0.75: up, filled, 60% on W, 40% on Se", "1.80: up, empty, 68% on W, 32% on Se", "1.89 (×2): up, empty, 53% on Se, 47% on W", "1.98: up, empty, 67% on W, 33% on Se", "0.75: down, filled, 60% on W, 40% on Se", "1.80: down, empty, 68% on W, 32% on Se", "1.89 (×2): down, empty, 53% on Se, 47% on W", "1.98: down, empty, 67% on W, 33% on Se"], "r²SCAN+rVV10 with spin–orbit coupling": ["0.60 (×2): filled", "1.20 (×4): empty", "1.27 (×2): empty", "1.31 (×2): empty"]}, "nearest_atoms": ["W -1.08 0.63 0.00", "Se 1.08 -0.63 0.00", "Se 2.24 -1.29 -2.05", "Se 2.24 -1.29 2.06", "W 2.01 -2.95 0.00", "W 3.56 -0.27 0.00", "Se 0.20 2.02 1.66", "Se 0.20 2.02 -1.66", "Se -1.65 -1.18 1.67", "Se -1.65 -1.18 -1.66", "W -3.43 -0.36 0.00", "W -1.40 3.15 0.00", "Se -2.98 1.72 1.58", "Se -2.98 1.72 -1.58", "W 1.86 2.96 0.00", "W -1.63 -3.09 0.00", "Se 3.45 1.75 1.60", "Se 3.45 1.75 -1.60", "Se 0.21 -3.86 1.60", "Se 0.21 -3.86 -1.60"], "next_states_found": [{"higher_by_eV": {"HSE06": 0.08}, "net_spin_μB": 2, "structure": "One W lies in the sheet's middle plane, in a hollow, with 7 Se at 2.50, 2.52 (×4) and 2.69 (×2) Å and 4 W at 2.55 (×2) and 3.78 (×2) Å. One Se lies 1.04 Å sideways from a site of W, with 2 Se at 2.45 Å and 3 W at 2.50 Å. From it, that site's other neighbours are 4 Se at 3.25 Å."}]}, {"charge": -1, "method": "HSE06", "net_spin_μB": 1, "structure": "One W lies 1.32 Å sideways from a site of W, with 7 Se at 2.38, 2.53 (×4) and 2.84 (×2) Å and 4 W at 2.59 (×2) and 3.69 (×2) Å. From it, that site's other neighbours are 2 Se at 4.29 Å. One Se lies 1.05 Å sideways from a site of W, with 3 W at 2.38 and 2.49 (×2) Å and 2 Se at 2.49 Å.", "largest_moments_μB": ["W -0.60", "W 0.59", "W 0.44", "Se 0.10", "Se 0.07", "Se 0.07", "Se 0.05"], "Bader_charges_e": ["W +1.08", "Se -0.30"], "one_electron_levels_in_the_gap_eV": {"HSE06": ["0.83: up, filled, 61% on W, 39% on Se", "1.01: up, filled, 60% on Se, 40% on W", "1.90: up, empty, 65% on W, 35% on Se", "1.97: up, empty, 56% on W, 44% on Se", "0.84: down, filled, 60% on W, 40% on Se", "1.93 (×2): down, empty, 54% on Se, 46% on W", "2.00: down, empty, 59% on W, 41% on Se"], "r²SCAN+rVV10 with spin–orbit coupling": ["0.68 (×2): filled", "0.82: filled", "1.28 (×3): empty", "1.34 (×2): empty"]}, "charge_correction_eV": 0.75, "nearest_atoms": ["W -1.03 0.59 0.00", "Se 1.03 -0.59 0.00", "Se 2.22 -1.28 -2.07", "Se 2.22 -1.28 2.07", "W 1.96 -2.91 0.00", "W 3.50 -0.24 0.00", "Se 0.12 2.08 1.70", "Se 0.12 2.08 -1.70", "Se -1.75 -1.14 1.70", "Se -1.75 -1.14 -1.70", "W -1.48 3.14 0.00", "W -3.46 -0.28 0.00", "Se -3.08 1.78 -1.57", "Se -3.08 1.78 1.57", "W -1.71 -3.03 0.00", "W 1.77 3.00 0.00", "Se 3.36 1.78 1.60", "Se 3.36 1.78 -1.60", "Se 0.14 -3.80 1.60", "Se 0.14 -3.80 -1.60"], "next_states_found": [{"higher_by_eV": {"HSE06": 0.07}, "net_spin_μB": 1, "structure": "One W lies in the sheet's middle plane, in a hollow, with 7 Se at 2.50, 2.52 (×4) and 2.68 (×2) Å and 4 W at 2.56 (×2) and 3.78 (×2) Å. One Se lies 1.04 Å sideways from a site of W, with 2 Se at 2.45 Å and 3 W at 2.50 Å. From it, that site's other neighbours are 4 Se at 3.25 Å."}, {"higher_by_eV": {"HSE06": 0.09}, "net_spin_μB": 3, "structure": "One W lies 1.32 Å sideways from a site of W, with 7 Se at 2.38, 2.53 (×4) and 2.84 (×2) Å and 4 W at 2.59 (×2) and 3.71 (×2) Å. From it, that site's other neighbours are 2 Se at 4.29 Å. One Se lies 1.05 Å sideways from a site of W, with 3 W at 2.38 and 2.50 (×2) Å and 2 Se at 2.49 Å."}]}], "lowest_neutral_shapes_of_the_search": [{"method": "r²SCAN+rVV10, roughly, in the small cell", "above_the_lowest_eV": 0.0, "net_spin_μB": 0, "structure": "One W lies in the sheet's middle plane, in a hollow, with 7 Se at 2.48, 2.53 (×4) and 2.70 (×2) Å and 4 W at 2.54 (×2) and 3.74 (×2) Å. One Se lies 0.98 Å sideways from a site of W, with 2 Se at 2.46 Å and 3 W at 2.48 Å. From it, that site's other neighbours are 4 Se at 3.20 (×2) and 3.22 (×2) Å. Of the host's atoms, these have drawn together: W–W from 3.30 to 2.92 Å and W–W from 3.30 to 2.95 Å."}, {"method": "r²SCAN+rVV10, roughly, in the small cell", "above_the_lowest_eV": 0.66, "net_spin_μB": 0, "structure": "One W lies in the sheet's middle plane, in a hollow, with 7 Se at 2.50 (×3), 2.58 (×2) and 2.70 (×2) Å and 4 W at 2.51, 2.53, 3.67 and 3.77 Å. One Se lies 1.29 Å sideways from a site of W, with 3 W at 2.43, 2.49 and 2.55 Å and 4 Se at 2.52 (×2) and 2.80 (×2) Å. From it, that site's other neighbours are 2 Se at 3.66 Å."}, {"method": "r²SCAN+rVV10, roughly, in the small cell", "above_the_lowest_eV": 0.94, "net_spin_μB": 0, "structure": "One Se lies 1.09 Å from the sheet's middle plane, in a hollow, with 3 W at 2.43 Å and 3 Se at 2.49 Å. The sheet bends by 0.2 Å across the cell."}, {"method": "r²SCAN+rVV10, roughly, in the small cell", "above_the_lowest_eV": 1.69, "net_spin_μB": 0, "structure": "One Se lies in the sheet's middle plane, in a hollow, with 3 W at 2.32 Å and 6 Se at 2.65 (×3), 2.66 and 2.69 (×2) Å. Of the host's atoms, these have drawn together: W–W from 3.30 to 2.73 Å, W–W from 3.30 to 2.76 Å and W–W from 3.30 to 2.93 Å."}], "the_same_neutral_atoms_as_another_defect": {"lower_by_eV": {"HSE06": 4.87, "r²SCAN+rVV10": 4.68}, "method": "HSE06", "net_spin_μB": 0, "structure": "One Se lies 2.16 Å beyond the sheet's outer plane of atoms, in line with a site of Se along the normal, with 1 Se at 2.24 Å."}, "run_times": ["r²SCAN+rVV10 single point in our DFT code (48 atoms): 18 s on 4 vCPUs (AMD EPYC).", "r²SCAN+rVV10 rough relaxations of the search, up to eight in turn, in our DFT code, 16 runs (49 atoms): 148 to 1,464 s each on 4 vCPUs (AMD EPYC, Intel Xeon).", "relaxations with a learned potential, and not DFT (49 atoms): 10 s on one shared H100.", "relaxations with the learned potential PET-MAD, and not DFT (49 atoms): 154 s on 16 vCPUs (AMD EPYC).", "r²SCAN+rVV10 single point in our DFT code, 7 runs (108 to 109 atoms): 36 to 97 s each on 16 vCPUs (AMD EPYC).", "r²SCAN+rVV10 relaxation in our DFT code, 12 runs (109 atoms): 47 to 397 s each on 16 vCPUs (AMD EPYC).", "HSE06 single point in our DFT code (108 atoms): 14 s on one H200.", "HSE06 relaxation in our DFT code, 12 runs (109 atoms): 150 to 556 s each on 16 vCPUs (AMD EPYC).", "r²SCAN+rVV10 search for a lower electronic state in our DFT code, 7 runs (109 atoms): 192 to 555 s each on 16 vCPUs (AMD EPYC).", "HSE06 search for a lower electronic state in our DFT code, 2 runs (109 atoms): 1,430 to 1,586 s each on 16 vCPUs (AMD EPYC).", "screened hybrid single point in our DFT code (108 atoms): 24 s on one H100.", "screened hybrid single point with a search for a lower electronic state in our DFT code, 4 runs (109 atoms): 42 to 122 s each on one H200.", "rev-vdW-DF2 single point in our DFT code (108 atoms): 27 s on 16 vCPUs (AMD EPYC).", "rev-vdW-DF2 relaxation with a search for a lower electronic state in our DFT code, 5 runs (109 atoms): 64 to 182 s each on 16 vCPUs (AMD EPYC).", "r²SCAN+rVV10 spin–orbit single point in our DFT code (108 atoms): 14 s on one H100.", "r²SCAN+rVV10 spin–orbit single point with a search for a lower electronic state in our DFT code, 5 runs (109 atoms): 23 to 48 s each on one H200.", "r²SCAN+rVV10 single point in our DFT code (243 atoms): 13 s on one H200.", "r²SCAN+rVV10 relaxation in our DFT code, 5 runs (244 atoms): 20 to 40 s each on one H200.", "HSE06 search for a lower electronic state in our DFT code, 2 runs (109 atoms): 60 to 84 s each on one H100.", "HSE06 search for a lower electronic state in our DFT code, 3 runs (109 atoms): 39 to 46 s each on one H200.", "screened hybrid single point with a search for a lower electronic state in our DFT code (109 atoms): 130 s on one H100."]}